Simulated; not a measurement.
{"formula": "Na2Cr2O7", "space_group": "P-1", "property": "band gap under pressure", "method": {"name": "r²SCAN, from cells of slightly less and more volume with the shape and atoms relaxed, at 0 K", "program": "dft", "known_error": "In our tests of r²SCAN on nine mostly stiff crystals without moments, the gap's dE/d ln V was on average 1.0 eV from the measured one and its dE/dP 7 meV per GPa, though a soft crystal's error per GPa can be many times that."}, "notes": ["The remaining notes are on the crystal's structure and ground state.", "In a chromate or an alkali metal's vanadate, the gap in r²SCAN can be too wide, as four were by 15 to 23% in our tests."], "caution": "Some of these results are doubtful; see the notes after them.", "values": {"gap_slope_with_pressure_meV_per_GPa": -10.7, "gap_slope_with_log_volume_eV": 0.24, "least_direct_gap_slope_with_log_volume_eV": 0.27, "hydrostatic_bulk_modulus_GPa": 22.5}, "structure": {"cell": {"a": 6.95, "b": 6.969, "c": 7.322, "alpha": 62.74, "beta": 85.12, "gamma": 82.86}, "sites": [["Na", "2i", 0.128, 0.2312, 0.3317], ["Na", "2i", 0.3404, 0.3855, 0.7456], ["Cr", "2i", 0.156, 0.7489, 0.2434], ["Cr", "2i", 0.3666, 0.8709, 0.8033], ["O", "2i", 0.0021, 0.3905, 0.7779], ["O", "2i", 0.0618, 0.8926, 0.3542], ["O", "2i", 0.2457, 0.7144, 0.7612], ["O", "2i", 0.3325, 0.5828, 0.3727], ["O", "2i", 0.2468, 0.9244, 0.0008], ["O", "2i", 0.3714, 0.1049, 0.6076], ["O", "2i", 0.4176, 0.2416, 0.1229]], "relaxed_in": "r²SCAN", "starting_structure": "a calculated one from the Materials Project"}, "ground_state": {"method": "r²SCAN", "program": "dft", "energy_above_hull_meV_per_atom": 0, "band_gap_eV": 2.82, "magnetic_order": "none"}, "notes_on_the_results": {"notes": ["With 2% less and more volume (steps of 0.02 in ln V), and the shape and atoms relaxed, the pressure changes by +0.48 and −0.42 GPa, which is a bulk modulus of 22.5 GPa. Each 1% of volume changes a by 0.35%, b by 0.25% and c by 0.38%, and the angles too.", "The r²SCAN gap changes by −4 meV when squeezed and by +5 meV when stretched, so dE/d ln V is 0.24 eV and dE/dP is −10.7 meV per GPa.", "The least direct gap changes by −5 meV when squeezed and by +6 meV when stretched, so its dE/d ln V is 0.27 eV and its dE/dP is −11.9 meV per GPa.", "A slope of under 1 eV in the volume is within the method's error, so even its sign is unsure.", "The remaining notes are on the crystal's structure and ground state.", "The crystal's relaxation moved far from the starting structure."]}, "run_times": {"this_property": ["r²SCAN relaxation in a fixed cell, 11 runs (22 atoms, 140 k-points): from 21 s (2 steps) to 48 s (5 steps) on 16 vCPUs (AMD EPYC), summing to 6.1 min.", "r²SCAN single point with band energies, 3 runs (22 atoms, 36 k-points): from 8 s (bands at 38 k-points) to 13 s (bands at 70 k-points) on 16 vCPUs (AMD EPYC), summing to 33 s.", "Together these used 1.8 vCPU-hours."]}}